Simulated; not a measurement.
{"formula": "V2CrPd9", "space_group": "P4/mmm", "property": "altermagnetism and spin splitting", "method": {"name": "r²SCAN", "program": "dft", "known_error": "Its classing of a given order agreed with a second analysis for all 137 antiferromagnets in our tests, so it is as sure as the calculated order and structure."}, "notes": ["In the calculated order, spins are opposed in all of the Cr–V pairs at 3.86 Å and in all of the Cr–Cr pairs at 3.87 Å. The real crystal's pattern can be another.", "The remaining notes are on the crystal's structure and ground state.", "r²SCAN can give a metal moments that are too large, or that the real one lacks, and can choose the wrong order."], "structure": {"cell": {"a": 3.874, "c": 11.723}, "sites": [["V", "2g", 0, 0, 0.3296], ["Cr", "1a", 0, 0, 0], ["Pd", "1c", 0.5, 0.5, 0], ["Pd", "2e", 0, 0.5, 0.5], ["Pd", "2h", 0.5, 0.5, 0.3356], ["Pd", "4i", 0, 0.5, 0.1705]], "relaxed_in": "r²SCAN", "starting_structure": "a calculated one from the Alexandria database"}, "values": {"is_altermagnet": false, "largest_spin_moment_within_a_sphere_μB": 3.5}, "ground_state": {"method": "r²SCAN", "program": "dft", "energy_above_hull_meV_per_atom": 0, "magnetic_order": "antiferromagnetic"}, "notes_on_the_results": {"notes": ["It isn't an altermagnet, since a translation takes one spin's atoms to the other's, which makes the two spins' bands the same at every k-point. None of the orders that were searched is one."]}}